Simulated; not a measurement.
{"formula": "ZnIn2Te2S2", "space_group": "P1", "property": "effective masses", "method": {"name": "r²SCAN+rVV10 without spin–orbit coupling or phonons, as the bare bands' conductivity masses, averaged over each edge's carriers at 300 K", "program": "The DFT code and BoltzTraP2 26.3.1", "known_error": "In our tests against HSE06 with spin–orbit coupling, r²SCAN's mean masses were 8% off for the electrons of 12 semiconductors and 13% off for the holes of nine, which were mostly too light."}, "notes": ["A carrier's mass is the harmonic mean over directions.", "The distance to the next band is the least at one k-point, among the states within 0.1 eV of the edge.", "Spin–orbit coupling on its heavy atoms can change the masses markedly.", "The remaining notes are on the crystal's structure and ground state.", "The gap in r²SCAN+rVV10 is typically 20 to 30% too narrow, by our tests."], "values": {"electron_mass_mₑ": 0.17, "electron_masses_by_direction_mₑ": {"at 2° from [011]": 0.14, "at 14° from a": 0.18, "at 19° from [01−1]": 0.23}, "electron_density_of_states_mass_mₑ": 0.17, "effective_density_of_conduction_states_at_300_K_per_cm3": 1.8e+18, "conduction_bottom_at": "Γ", "distance_to_the_next_conduction_band_eV": 0.98, "hole_mass_mₑ": 0.48, "hole_masses_by_direction_mₑ": {"at 20° from c": 0.19, "at 13° from the normal to the bc plane": 1.3, "at 17° from the normal to the ac plane": 4.8}, "hole_density_of_states_mass_mₑ": 1.1, "effective_density_of_valence_states_at_300_K_per_cm3": 2.7e+19, "valence_top_at": "Γ", "distance_to_the_next_valence_band_eV": 0.28}, "structure": {"cell": {"a": 5.654, "b": 5.936, "c": 7.127, "alpha": 67.29, "beta": 66.62, "gamma": 89.88}, "sites": [["Zn", "1a", 0, 0, 0], ["In", "1a", 0.2737, 0.7733, 0.5093], ["In", "1a", 0.4928, 0.5381, 0.0169], ["Te", "1a", 0.063, 0.1518, 0.2833], ["Te", "1a", 0.8631, 0.3711, 0.7302], ["S", "1a", 0.3731, 0.9038, 0.7688], ["S", "1a", 0.6528, 0.6617, 0.2485]], "relaxed_in": "r²SCAN+rVV10", "starting_structure": "a calculated one from the Open Quantum Materials Database"}, "ground_state": {"method": "r²SCAN+rVV10", "program": "dft", "energy_above_hull_meV_per_atom": 46, "magnetic_order": "none"}, "run_times": {"this_property": ["r²SCAN+rVV10 single point with band energies, 5 runs (7 atoms, 4×4×4 k-mesh): from 12 s (bands at 148 k-points) to 16 s (bands at 320 k-points) on 16 vCPUs (AMD EPYC), summing to 73 s.", "BoltzTraP2, band interpolation and Boltzmann transport (7 atoms, 3 bands, 684 irreducible k-points): 11 s on 4 vCPUs (AMD EPYC).", "Together these used 20 vCPU-minutes."]}}